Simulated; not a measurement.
{"formula": "Na3MoCl6", "space_group": "P-31c", "property": "effective masses", "method": {"name": "r²SCAN+U+rVV10 without spin–orbit coupling or phonons, as the bare bands' conductivity masses, averaged over each edge's carriers at 300 K", "program": "The DFT code and BoltzTraP2 26.3.1"}, "notes": ["A carrier's mass is the harmonic mean over directions.", "The distance to the next band is the least at one k-point, among the states within 0.1 eV of the edge.", "A density-of-states mass is that of one band with both spins which would hold as many carriers.", "The moments are held in their order, which a real crystal may have lost at 300 K. Another order, even of nearly the same energy, can halve or double a heavy mass.", "These masses can depend strongly on the U, and with the same U two codes differed by a quarter in one of our tests. Real carriers in such a crystal may hop as small polarons, which are left out.", "Coordinates of k are in the reciprocal axes of the conventional cell.", "The remaining notes are on the crystal's structure and ground state.", "r²SCAN+U+rVV10 can choose the wrong magnetic order, or give one to a crystal that really has none."], "caution": "Some of these results are doubtful; see the notes after them.", "structure": {"cell": {"a": 6.79, "c": 12.215}, "sites": [["Na", "2a", 0, 0, 0.25], ["Na", "4f", "1/3", "2/3", 0.5377], ["Mo", "2c", "1/3", "2/3", 0.25], ["Cl", "12i", 0.0464, 0.3658, 0.1298]], "relaxed_in": "r²SCAN+U+rVV10 (U = 2.7 eV on Mo)", "starting_structure": "a measured one from the Crystallography Open Database"}, "values": {"electron_mass_mₑ": 4.4, "electron_masses_by_direction_mₑ": {"in the ab plane": 8.0, "along c": 2.3}, "electron_density_of_states_mass_mₑ": 5.1, "effective_density_of_conduction_states_at_300_K_per_cm3": 2.9e+20, "conduction_bottom_at": "near k = (0.67, −0.33, 0.34)", "distance_to_the_next_conduction_band_of_its_spin_eV": 0.0, "distance_to_the_conduction_bottom_of_the_other_spin_eV": 0.42, "hole_mass_mₑ": 5.3, "hole_masses_by_direction_mₑ": {"in the ab plane": 5.8, "along c": 4.7}, "hole_density_of_states_mass_mₑ": 9.0, "effective_density_of_valence_states_at_300_K_per_cm3": 6.7e+20, "valence_top_at": "near k = (0.52, −0.05, 0.3)", "distance_to_the_next_valence_band_of_its_spin_eV": 0.0, "distance_to_the_valence_top_of_the_other_spin_eV": 1.01}, "ground_state": {"method": "r²SCAN+U+rVV10", "program": "dft", "energy_above_hull_meV_per_atom": 0, "magnetic_order": "ferromagnetic", "kind_of_order_is_decided_in_this_method": false}, "notes_on_the_results": {"notes": ["The valence band comes within 0.02 eV of its top at a point near k = (0.44, −0.2, 0.26) too.", "HSE06 puts the conduction bottom at Γ, so the electrons' masses may differ from these.", "HSE06 puts the valence top near k = (0.44, −0.2, 0.26), so the holes' masses may differ from these.", "The remaining notes are on the crystal's structure and ground state.", "The magnetic order is undecided, since the lowest states are too close to rank with confidence.", "The gap depends on the order: in r²SCAN+U+rVV10 and on the same k-points, another state, with opposed spins and no net moment, has a gap that is 0.19 eV wider.", "The gap in r²SCAN+U+rVV10 may be too narrow, but a U on Mo or W can also open a gap in a crystal that is really a metal."], "on_the_method": {"known_error": "We have no test on magnets or on bands as narrow as its electrons' and holes', whose masses depend strongly on the functional and the U, and whose real carriers often hop as small polarons."}}, "run_times": {"this_property": ["r²SCAN+U+rVV10 single point with band energies, 6 runs (20 atoms, 75 k-points, spin-polarised): from 13 s (bands at 2 k-points) to 2.6 min (bands at 320 k-points) on 16 vCPUs (AMD EPYC), summing to 5.7 min.", "BoltzTraP2, band interpolation and Boltzmann transport (20 atoms, 14 bands, 195 irreducible k-points): 7 s on 4 vCPUs (Intel Xeon).", "Together these used 91 vCPU-minutes."]}}